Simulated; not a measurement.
{"formula": "Zn2Sn3O8", "space_group": "C2/m", "property": "phonon spectrum", "method": {"name": "harmonic phonons by finite displacements in r²SCAN", "program": "Our DFT code for the forces and phonopy 4.13 for the interpolation, with our own scripts for the force constants and sums", "known_error": "In our tests of r²SCAN, 11 of 136 crystals with a measured structure had an imaginary mode, and in 7 crystals whose lowest mode was at 20i to 73i cm⁻¹, VASP's lay within 9 cm⁻¹ of it."}, "notes": ["The force constants are from frozen waves at 6 distinct wavevectors, on a superlattice that is at least 10 Å across.", "The LO–TO splitting is from Born charges and ε∞ found by perturbation theory in our DFT code with r²SCAN.", "The optical frequencies at Γ are without the shift of the longitudinal modes.", "The zone's boundary is listed only where a wave doubles the cell.", "The dispersion's lines are in the reciprocal axes of the conventional cell, and run from Γ up to the wave that doubles the primitive cell. A point with * is interpolated, which is least sure for the lowest branches, and can make a real mode imaginary. At ζ = 0 the longitudinal modes have their shift for that direction.", "A negative frequency is an imaginary one.", "Wavevectors q are in the reciprocal axes of the conventional cell.", "The values leave out spin–orbit coupling.", "The remaining notes are on the crystal's structure and ground state.", "The gap of an oxide of Zn, Cd, In or tetravalent Sn in r²SCAN is often half the real one."], "caution": "Some of these results are doubtful; see the notes after them.", "structure": {"cell": {"a": 9.862, "b": 6.132, "c": 5.394, "beta": 99.88}, "sites": [["Zn", "4i", 0.3022, 0, 0.9284], ["Sn", "2a", 0, 0, 0], ["Sn", "4h", 0, 0.2563, 0.5], ["O", "4i", 0.1047, 0, 0.3614], ["O", "4i", 0.393, 0, 0.6316], ["O", "8j", 0.124, 0.2289, 0.8607]], "relaxed_in": "r²SCAN", "starting_structure": "a calculated one from the Alexandria database"}, "values": {"has_imaginary_modes": true, "most_imaginary_frequency_cm-1": -44, "most_imaginary_at": "q = (1, 0, 0)", "highest_frequency_cm-1": 697, "optical_frequencies_at_gamma_cm-1": [111, 113, 125, 125, 149, 154, 171, 189, 193, 203, 238, 250, 286, 288, 301, 321, 364, 386, 402, 411, 418, 423, 461, 461, 470, 487, 514, 517, 535, 583, 584, 592, 596, 608, 610, 677], "highest_longitudinal_frequency_at_gamma_cm-1": 689, "frequencies_at_zone_boundary_cm-1": {"q = (1, 0, 0)": [-44, 52, 89, 101, 123, 123, 141, 143, 144, 188, 193, 196, 221, 248, 254, 284, 288, 295, 318, 364, 399, 407, 428, 432, 442, 443, 457, 471, 498, 507, 539, 557, 563, 565, 604, 607, 610, 659, 682], "q = (1, 0, 1/2)": [66, 81, 102, 102, 112, 118, 129, 137, 140, 157, 171, 223, 234, 253, 254, 255, 293, 304, 322, 367, 374, 400, 407, 415, 432, 455, 462, 499, 504, 522, 529, 550, 569, 581, 605, 616, 617, 623, 696], "q = (1/2, 1/2, 0)": [73, 82, 85, 109, 112, 126, 143, 144, 164, 165, 182, 204, 218, 230, 263, 270, 288, 302, 359, 363, 364, 408, 416, 438, 448, 462, 471, 485, 505, 533, 536, 568, 572, 594, 595, 606, 612, 639, 676], "q = (1/2, 1/2, 1/2)": [74, 89, 89, 105, 129, 133, 135, 144, 164, 164, 195, 206, 213, 238, 247, 271, 277, 306, 351, 362, 364, 392, 424, 437, 460, 463, 472, 489, 491, 533, 544, 556, 560, 572, 600, 620, 626, 630, 682], "q = (0, 0, 1/2)": [83, 83, 95, 97, 112, 113, 121, 144, 164, 167, 180, 214, 215, 234, 250, 251, 295, 309, 332, 359, 390, 391, 403, 437, 442, 464, 484, 491, 500, 524, 530, 532, 567, 570, 607, 612, 623, 659, 681]}, "dispersion_cm-1": {"(ζ, 0, 0)": {"ζ = 0": [0, 0, 0, 111, 113, 125, 136, 149, 171, 172, 189, 203, 227, 238, 250, 286, 290, 305, 321, 386, 393, 402, 411, 418, 423, 461, 470, 487, 504, 514, 517, 550, 584, 590, 592, 596, 610, 655, 677], "ζ = 1/2*": [-34, 41, 88, 100, 110, 124, 125, 147, 158, 187, 188, 214, 214, 244, 250, 285, 291, 297, 321, 372, 401, 404, 421, 424, 430, 455, 456, 485, 492, 513, 537, 543, 573, 584, 600, 602, 609, 657, 679], "ζ = 1": [-44, 52, 89, 101, 123, 123, 141, 143, 144, 188, 193, 196, 221, 248, 254, 284, 288, 295, 318, 364, 399, 407, 428, 432, 442, 443, 457, 471, 498, 507, 539, 557, 563, 565, 604, 607, 610, 659, 682]}, "(0, ζ, 0)": {"ζ = 0": [0, 0, 0, 111, 113, 125, 131, 149, 154, 171, 191, 193, 203, 238, 250, 289, 301, 307, 321, 364, 386, 411, 418, 423, 424, 461, 470, 487, 512, 517, 535, 583, 584, 587, 592, 608, 610, 647, 677], "ζ = 1/2*": [30, 79, 94, 115, 121, 123, 140, 150, 165, 172, 172, 203, 217, 227, 265, 273, 284, 305, 357, 361, 366, 413, 414, 444, 452, 455, 477, 477, 506, 532, 542, 557, 575, 590, 596, 602, 624, 639, 676], "ζ = 1": [-44, 52, 89, 101, 123, 123, 141, 143, 144, 188, 193, 196, 221, 248, 254, 284, 288, 295, 318, 364, 399, 407, 428, 432, 442, 443, 457, 471, 498, 507, 539, 557, 563, 565, 604, 607, 610, 659, 682]}, "(0, 0, ζ)": {"ζ = 0": [0, 0, 0, 111, 113, 125, 126, 149, 162, 171, 189, 195, 203, 238, 250, 286, 289, 321, 322, 369, 386, 402, 411, 418, 451, 461, 470, 487, 514, 517, 535, 559, 584, 586, 592, 596, 610, 668, 677], "ζ = 1/4*": [46, 46, 99, 113, 115, 117, 120, 136, 153, 168, 177, 194, 225, 245, 250, 268, 290, 315, 328, 363, 390, 397, 409, 423, 445, 464, 482, 488, 496, 528, 529, 548, 573, 577, 598, 608, 619, 663, 680], "ζ = 1/2": [83, 83, 95, 97, 112, 113, 121, 144, 164, 167, 180, 214, 215, 234, 250, 251, 295, 309, 332, 359, 390, 391, 403, 437, 442, 464, 484, 491, 500, 524, 530, 532, 567, 570, 607, 612, 623, 659, 681]}}, "density_of_states": {"bin_width_cm-1": 40, "percent_of_modes": [0, 3, 9, 10, 7, 5, 6, 6, 4, 5, 7, 7, 6, 6, 7, 8, 2, 2], "percent_imaginary": 0.1}, "mean_frequency_cm-1": null, "zero_point_energy_meV_per_atom": null, "vibrational_entropy_J_per_K_mol_atoms": null, "isochoric_heat_capacity_J_per_K_mol_atoms": null}, "ground_state": {"method": "r²SCAN", "program": "our DFT code", "energy_above_hull_meV_per_atom": 107, "magnetic_order": "none"}, "notes_on_the_results": {"notes": ["There are imaginary modes at 1 of the 6 wavevectors that were calculated. The lowest calculated mode is 44i cm⁻¹ at the zone-boundary point q = (1, 0, 0). It has 67% of its kinetic energy on Sn and 26% on O, and moves the atoms mostly along b. So the crystal would distort at 0 K, unless zero-point motion prevents it. Heat can make such a structure stable, which harmonic phonons can't show.", "The sums over the modes don't count as values, since they need every mode to be real. With every imaginary mode, which is 0.1% of all, taken as a real one of the same size, the sums over the zone give a mean frequency of 352 cm⁻¹, a zero-point energy of 65.5 meV per atom, and at 298 K an entropy of 19.8 and a heat capacity of 19.1 J/(K·mol of atoms).", "The remaining notes are on the crystal's structure and ground state.", "Another structure of this formula, one from the Materials Project in space group P6_3mc, lies 23 meV per atom below the crystal."]}, "run_times": {"this_property": ["Our DFT code, r²SCAN single point (13 atoms, 192 k-points): 19 s on 4 vCPUs (AMD EPYC).", "Our DFT code, r²SCAN single point, 105 runs: from 7 s (13 atoms, 192 k-points) to 30 s (26 atoms, 96 k-points) on 16 vCPUs (AMD EPYC), summing to 32 min.", "Our DFT code, r²SCAN DFPT permittivity and Born charges with their ground state (13 atoms, 105 k-points, further k-points of its own for the field's response): 50 s on 16 vCPUs (AMD EPYC).", "phonopy, phonon spectrum and thermal properties from given force constants (13 atoms): 3 s on 4 vCPUs (AMD EPYC).", "phonopy, phonon density of states from given force constants (13 atoms): 3 s on 4 vCPUs (AMD EPYC).", "phonopy, phonon dispersion from given force constants (13 atoms): 2 s on 4 vCPUs (AMD EPYC).", "Together these used 8.8 vCPU-hours."]}}